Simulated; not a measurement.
{"formula": "ScGaTe2", "space_group": "R-3m", "property": "Bader charges", "method": {"name": "r²SCAN+rVV10, with Bader's analysis of the density", "program": "our DFT code", "known_error": "In our tests on over 100 crystals, our DFT code's and VASP's mean charges of an element differed by 0.01 e in the median, and by about 0.3 e at most, in perchlorates, where our DFT code's match a calculation with all the electrons."}, "notes": ["A Bader charge is not an oxidation state: in a salt it's usually smaller, and in an alloy it also counts how the atoms share the space.", "Our own script averages the atoms' charges, and gives any maximum of the density on a bond between two like atoms of a non-metal or metalloid to those atoms.", "Electrons between the atoms, as in an electride, count as an atom's unless the density has a maximum there.", "The values leave out spin–orbit coupling."], "values": {"mean_charges_e": {"Sc": 1.65, "Ga": 0.48, "Te": -1.07}, "mean_basin_volumes_Å3": {"Sc": 12.1, "Ga": 21.2, "Te": 38.6}}, "structure": {"cell": {"a": 4.164, "c": 22.072}, "sites": [["Sc", "3a", 0, 0, 0], ["Ga", "3b", 0, 0, 0.5], ["Te", "6c", 0, 0, 0.2564]], "relaxed_in": "r²SCAN+rVV10", "starting_structure": "a calculated one from the Alexandria database"}, "ground_state": {"method": "r²SCAN+rVV10", "program": "our DFT code", "energy_above_hull_meV_per_atom": 87, "magnetic_order": "none"}, "run_times": {"this_property": ["Our DFT code, r²SCAN+rVV10 single point with Bader charges (4 atoms, 2,048 k-points): 16 s on 4 vCPUs (AMD EPYC)."]}}